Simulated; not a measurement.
{"formula": "La9YIn2", "space_group": "P4/mmm", "property": "magnetic ground state among collinear orders", "method": {"name": "r²SCAN", "program": "dft", "known_error": "On metals with no moment on V to Ni or in an f shell in our tests, it told rightly whether a magnet has a net moment or is an antiferromagnet in 4 of 7, gave moments to 7 of 18 that have no magnetic order, and made weak magnets' moments several times too large. Its competing phases and elements may have used any of our builds. Put on one zero, their energies agreed within 0.13 meV per atom in nine of ten, but about one magnetic run in fifty ended in another state."}, "notes": ["The moments are spins alone, and a site's is that within a sphere whose radius is about 0.4 of its atom's shortest bond.", "A label such as La3 counts that element's sites, in the structure's order.", "r²SCAN can give a metal moments that are too large, or that the real one lacks, and can choose the wrong order."], "caution": "Some of these results are doubtful; see the notes after them.", "structure": {"cell": {"a": 5.143, "c": 15.547}, "sites": [["La", "1a", 0, 0, 0], ["La", "2e", 0, 0.5, 0.5], ["La", "2g", 0, 0, 0.3372], ["La", "4i", 0, 0.5, 0.1748], ["Y", "1c", 0.5, 0.5, 0], ["In", "2h", 0.5, 0.5, 0.3392]], "relaxed_in": "r²SCAN", "starting_structure": "a calculated one from the Alexandria database"}, "values": {"magnetic_order": "antiferromagnetic", "kind_of_order_is_decided_in_this_method": true, "net_moment_μB_per_formula_unit": 0.0, "site_moments_μB": {"La3": [0.26, -0.26]}, "list_of_orders": [{"order": "the ground state's order (spins opposed in none of the La3–La3 pairs at 5.07 Å, all at 5.10 Å and all at 10.58 Å)", "energy_meV_per_magnetic_atom": -47}, {"order": "spins opposed in all of the La3–La3 pairs at 5.07 Å, none at 5.10 Å and all at 10.58 Å", "energy_meV_per_magnetic_atom": -18.5}, {"order": "spins opposed in none of the La3–La3 pairs at 5.07 Å, none at 5.10 Å and all at 10.58 Å", "energy_meV_per_magnetic_atom": -14.4}, {"order": "no moments", "energy_meV_per_magnetic_atom": 0}]}, "ground_state": {"method": "r²SCAN", "program": "dft", "energy_above_hull_meV_per_atom": 21}, "notes_on_the_results": {"notes": ["By their coarse meshes of k-points, the list's energies can be several meV off.", "Spins are parallel out to 5.06 Å, and opposed in all of the La3–La3 pairs at 5.14 Å and in all at 7.22 Å. The spins form (111) layers 1.1 to 2.4 Å apart, two up and two down.", "This is the lowest state found from 14 collinear starts. The list's distances and energies, per magnetic atom, are from rougher runs with fewer k-points, on the structure relaxed from parallel spins. With the two compared states relaxed and with the full k-points, this state lies 53 meV per magnetic atom below the state without moments. The atoms that count as magnetic here are 2/9 of the La."]}}